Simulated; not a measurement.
{"formula": "LaRu2B2", "space_group": "Fddd", "property": "orbital make-up of the electronic states", "method": {"name": "r²SCAN, with Löwdin's projections of the states", "program": "our DFT code", "known_error": "In our tests on 61 crystals, our DFT code and VASP agreed within 0.05 eV on a centre and 1 point on a share nine times in ten, but another choice of orbitals often changes a share by 10 to 60% of itself, and typically moves a centre by 0.1 eV, or by 0.3 for an early metal's d and 0.7 for a metal's p."}, "notes": ["Our DFT code projects the states on free atoms' orbitals, made orthogonal by Löwdin's method, and our own script averages over energy, so counts and shares are approximate.", "A shell's centre is the mean energy of the middle 80% of its filled states, over all its element's atoms, and its marks are the means around their 10% and 90% points. Its count includes its share of the bonds, so a formally empty shell has one too.", "Energies are from the Fermi level, and states are counted down to −12 eV, or −17 for La 5d and B 2p. A shell may have gaps between its marks, so its centre is a mean and needn't be a level. Weight in a distant band can pull a mark far out, and the centre too.", "Densities of states are of both spins, and are converged to about 5%, except beside narrow peaks and in dips. Those at the Fermi level are averaged over about 0.1 eV, so beside a steep edge they take in its tail.", "The rest of the states lies in shells that aren't named, such as most elements' outer s, or in no orbital, as between the atoms. Most metals' empty p shells aren't projected on, so their neighbours' counts and shares take in part of that weight.", "The d shell of La is wide enough to take in part of the neighbours' states, so its weight in the filled states and at the Fermi level can be too high.", "The f shell of La is empty in the free atom, so its count is mixed in from other states, and its weight in the filled states and at the Fermi level depends much on the projection."], "values": {"filled_shells": {"La 5d": {"electrons_per_atom": 1.9, "centre_eV": -2.7, "lower_mark_eV": -7.2, "upper_mark_eV": -0.5}, "La 4f": {"electrons_per_atom": 0.2, "centre_eV": -1.63, "lower_mark_eV": -4.8, "upper_mark_eV": -0.2}, "Ru 4d": {"electrons_per_atom": 7.2, "centre_eV": -2.52, "lower_mark_eV": -5.5, "upper_mark_eV": -0.6}, "B 2p": {"electrons_per_atom": 2.3, "centre_eV": -3.12, "lower_mark_eV": -5.1, "upper_mark_eV": -1.1}}, "states_at_the_fermi_level_per_eV_per_atom": 0.38, "mean_states_per_eV_per_atom_in_ranges_from_the_fermi_level": {"−1.5 to 0 eV": 0.88, "−0.3 to 0 eV": 0.55, "0 to 0.3 eV": 0.3, "0 to 1.5 eV": 0.35}, "shares_at_the_fermi_level_percent": {"Ru 4d": 53, "B 2p": 19, "La 5d": 13, "La 4f": 3, "the rest": 11}, "states_at_the_fermi_level_per_eV_per_atom_of_its_element": {"La 5d": 0.25, "La 4f": 0.065, "Ru 4d": 0.5, "B 2p": 0.18}}, "structure": {"origin_choice": 2, "cell": {"a": 6.502, "b": 9.17, "c": 10.144}, "sites": [["La", "8a", 0.125, 0.125, 0.125], ["Ru", "16g", 0.125, 0.125, 0.4883], ["B", "16f", 0.125, 0.4471, 0.125]], "relaxed_in": "r²SCAN", "starting_structure": "a calculated one from the Open Quantum Materials Database"}, "ground_state": {"method": "r²SCAN", "program": "our DFT code", "energy_above_hull_meV_per_atom": 0, "magnetic_order": "none"}, "notes_on_the_results": {"notes": ["Within 1.5 eV of the Fermi level the density of states, per eV and atom and averaged over about 0.1 eV, is highest (1.36) at −1.35 eV. It stays above half of that from −2.23 to −0.43 eV. Within 1.5 eV of the Fermi level it is lowest (0.25) at +0.60 eV."]}, "run_times": {"this_property": ["Our DFT code, r²SCAN single point with density of states (10 atoms, 8×8×8 k-mesh, 14×14×14 k-mesh for the density of states): 13 s on 16 vCPUs (AMD EPYC)."]}}